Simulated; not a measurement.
{"formula": "Mg8RuSn2", "space_group": "Immm", "property": "optical response and colour of a metal", "method": {"name": "r²SCAN", "program": "dft", "known_error": "In our tests on 21 metals, its reflectance near 633 nm missed the measured one by 4 percentage points in the median, but by 19 to 28 in copper, TiN and AuAl₂, and in an earlier test by 38 in VN."}, "notes": ["The spectrum is that of independent particles, without local fields or spin–orbit coupling. The free electrons' damping isn't calculated, but taken as 0.1 eV. The transitions between bands are smeared by 0.1 eV, and their lifetimes, which would smooth peaks and dips, are left out.", "A reflectance is a flat surface's at normal incidence, and the colour is that of its mirror reflection in daylight. They and ε are means over polarisations. The film is free-standing and has that mean ε, and the sunlight is AM1.5G. The sphere is far smaller than the wavelength, and a value for a range is a mean over photon energy.", "The lowest plasmon is taken as the first energy at which ε₁ rises through zero with an ε₂ under 2, or under 5 if that zero is sharp. The strongest peak of energy loss can lie far higher. Over 8 eV ε₁ often grazes zero, so the plasmon can be many eV wide, and another zero could have counted. Its energy hasn't been tested against measurement."], "structure": {"cell": {"a": 4.637, "b": 7.127, "c": 14.142}, "sites": [["Mg", "4g", 0, 0.2313, 0], ["Mg", "4i", 0, 0, 0.1689], ["Mg", "8l", 0, 0.2405, 0.3653], ["Ru", "2b", 0, 0.5, 0.5], ["Sn", "4j", 0.5, 0, 0.3189]], "relaxed_in": "r²SCAN", "starting_structure": "a calculated one from the Alexandria database"}, "values": {"unscreened_plasma_energy_of_free_electrons_eV": 3.74, "least_unscreened_plasma_energy_over_polarisations_eV": 3.58, "polarisation_of_plasmon_and_onset": "along c", "lowest_plasmon_eV": 12.23, "interband_onset_eV": null, "reflectance_percent": {"450 nm": 63, "550 nm": 63, "633 nm": 58, "650 nm": 57}, "permittivity_at_633_nm": {"ε1": 9.7, "ε2": 35}, "interband_ε2": {"0.5 eV": 44, "0.75 eV": 27, "1 eV": 22, "1.25 eV": 21, "1.5 eV": 25, "2 eV": 35, "3 eV": 20, "5 eV": 3.9}, "colour_CIELAB": {"L*": 83, "a*": -3, "b*": -2, "C*": 3}, "sunlight_absorbed_by_an_opaque_piece_percent": 41, "daylight_through_a_10_nm_film_percent": 12, "width_of_hyperbolic_range_eV": 0.0, "absorption_of_a_small_sphere_in_water_um2_per_um3": {"400 to 700 nm": 9.3, "700 to 1350 nm": 4.4}, "mean_interband_ε2_from_800_to_2500_nm": 26}, "ground_state": {"method": "r²SCAN", "program": "dft", "energy_above_hull_meV_per_atom": 64, "magnetic_order": "none"}, "notes_on_the_results": {"notes": ["The free electrons' plasma energy is 3.74 eV (3.6 along a, 3.6 along b and 4.0 along c). The plasmon is given for light polarised along c, where the crystal conducts best. That polarisation's ε₁ first rises through zero at 1.09 eV, but with an ε₂ of 21 that is too damped to count as a plasmon. The lowest zero that is sharp, or has little loss, is the plasmon at 12.23 eV.", "Up to 8 eV, the mean ε₂ of the transitions between bands has a local peak of 35 at 2.0 eV. For light polarised along c, the ε₂ of the transitions between bands is already over 1 at 0.3 eV, the lowest energy that is looked at, so no onset is given. A clear window, in which it stays under 1 just above the plasmon, is looked for only where the plasmon lies under 5 eV.", "At 633 nm, by axis, ε is 15 + 28i along a, 8.3 + 50i along b and 5.8 + 27i along c. Depending on the polarisation, it reflects 54% along a, 65% along b and 56% along c, a contrast of 11 points.", "The absorption of a small sphere of it in water has no strong, clear peak between 0.5 and 5 eV, but rises to 108 μm² per μm³ by 5 eV. The sphere's plasmon needs ε₁ near −3.5 and a small ε₂.", "From 2.02 eV to 2.43 eV, ε₁ is negative for one polarisation and positive for another, and that is the widest of several such stretches. But to count as hyperbolic it has to be larger in size than ε₂ in both, and no such range is 0.05 eV wide. Within that stretch it comes nearest at 2.25 eV, where ε is 13 + 36i along a, −13 + 36i along b and −0.49 + 27i along c.", "The remaining notes are on the crystal's structure and ground state.", "The crystal's relaxation began in space group C2/m with 11 atoms in the primitive cell, and ended within 0.03 Å of the higher symmetry of space group Immm."]}, "run_times": {"this_property": ["r²SCAN single point with independent-particle optics (11 atoms, 240 k-points, 60-point k-mesh for the optics, 135 bands, k·p interpolation between the k-points): 39 s on 16 vCPUs (AMD EPYC)."]}}